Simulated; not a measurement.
{"title": "The residual resistivity of Rh (fcc) with Ga on sites of Rh, 12.0 for each 100 of all its sites", "composition, at.%": {"Rh": 88.0, "Ga": 12.0}, "the perfect crystal": "Rh (fcc), Fm-3m (225)", "series": ["The residual resistivity of Rh (fcc) with Ga on sites of Rh", "The residual resistivity of Rh (fcc) with defects, about 12 for each 100 of all the crystal's sites", "The residual resistivity of metals with Ga on sites of the host, about 12 for each 100 of all the crystal's sites"], "method": "The Kubo–Greenwood formula, summed by our own script on the levels and velocities of plane-wave PAW DFT in VASP 6.6.1, in r²SCAN, PBEsol and LDA, all on structures that PBEsol relaxed at 400 eV on 2×2×2 k-points. Each method has one self-consistent run on each cell, on 8 other inequivalent k-points, at 400 eV, with a Gaussian smearing of 0.1 eV and the PBE PAW datasets Ga and Rh. The runs have no spin, and no moments were tried. A periodic cell conducts perfectly by itself, so each one's conductivity, as a mean over directions, was summed with an added scattering rate η of 0.1 to 0.5 eV (a Lorentzian's half width), and fitted to 1/(ρ + aη) + cη. The result is the cells' mean ρ, and the extrapolation is our own. The atoms are at rest, so it leaves out phonons, as well as grain boundaries, surfaces, spin–orbit coupling and localisation beyond the cell.", "structures found by": "Three supercells of different shapes each had 208 Rh sites. In each, 25 random Rh atoms were replaced by Ga. Each cell was shaken and relaxed on the learned potential PET-MAD, and PBEsol then relaxed its atoms and its cell. The disorder is frozen in, and wasn't annealed. We didn't calculate whether the crystal would hold so much, or would hold it in this form, so a real film may instead have other defects, clusters or a second phase.", "our tests": "We compared about 680 of our results with about 3 defects for each 100 sites, in PBEsol, with the dilute limit by another method and program, which they needn't match exactly. In hosts with ample carriers, about 530 defects with no spin gave a median of 0.99 times that limit, with four fifths between 0.78 and 1.22 times, and all between 0.3 and 2.5. Another 70 weak scatterers, whose limit is under 5 µΩ·cm, gave 0.8 to 2.3 times, and 34 that were run with spin 0.2 to 1.9. In semimetals and other hosts with few carriers, 46 gave 0.1 to 3.3 times. That leaves out the cases that we call unresolved and ten whose guests lay in another place, and no larger amount was compared. The functionals share these errors, so their spread is no bound on them.", "lab check": "This method narrowly passed its lab check on crystals. r²SCAN (or PBEsol, for three with moments) was off by a factor of 1.32 on average, where our limit for passing is 1.35, against the measured residual resistivities of 21 crystals with 2 to 26% of vacancies or solutes. It gave 0.6 to 1.3 times the measured value, but 3.5 times for one nitride whose perfect crystal is unstable. It put in the right order all ten pairs that differ only in amount, and whose measured values differ by over 20%. None had interstitials or exchanged atoms, and none was of NiAl, TiN, Ru, Mo, Rh or Ir.", "results": {"r²SCAN": {"the residual resistivity, in µΩ·cm": 41.5, "the same from each cell alone, µΩ·cm": [40.3, 40.3, 44.0], "the same from η of 0.2 to 0.6 eV, µΩ·cm": 41.7, "the same for the perfect crystal, which should give zero, µΩ·cm": 0.3, "states at the Fermi level, per eV and atom": 1.1, "the perfect crystal's states there": 1.1}, "PBEsol": {"the residual resistivity, in µΩ·cm": 41.1, "the same from each cell alone, µΩ·cm": [39.8, 40.3, 43.2], "the same from η of 0.2 to 0.6 eV, µΩ·cm": 41.2, "the same for the perfect crystal, which should give zero, µΩ·cm": 0.3, "states at the Fermi level, per eV and atom": 1.2, "the perfect crystal's states there": 1.2}, "LDA": {"the residual resistivity, in µΩ·cm": 40.8, "the same from each cell alone, µΩ·cm": [39.6, 40.1, 42.9], "the same from η of 0.2 to 0.6 eV, µΩ·cm": 41.0, "the same for the perfect crystal, which should give zero, µΩ·cm": 0.3, "states at the Fermi level, per eV and atom": 1.2, "the perfect crystal's states there": 1.2}}, "the methods' range, as % of their mean": 2, "the resistivity over the number of defects for each 100 of all the sites, µΩ·cm": {"r²SCAN": 3.5, "PBEsol": 3.4, "LDA": 3.4}, "each element's rough share of the states at the Fermi level within the atoms' spheres, in r²SCAN, %": {"Rh": 99, "Ga": 1}, "the relaxed cells, in PBEsol": {"density, g/cm³": 12.2, "the perfect crystal's density, g/cm³": 12.7, "swelling over the perfect crystal with as many sites, % by volume (unsure by 0.5 points or more)": 0.5, "the largest principal strain of any cell against the perfect crystal, at equal volumes, % (unsure by up to 2 points)": 0.3, "rms move of the atoms from their sites, Å": 0.04, "shortest and typical distance from an atom of the first element to the nearest of the second, Å": {"Ga–Ga": [2.71, 2.84], "Ga–Rh": [2.57, 2.61], "Rh–Rh": [2.62, 2.65]}}, "the first cell": {"vectors, Å": [[3.777, -9.478, 9.446], [3.768, -7.585, -11.335], [13.202, 5.686, 0.006]], "atoms, Å": [["Ga", 15.1, -13.31, -1.94], ["Ga", 18.83, -9.48, -1.87], ["Ga", 15.1, -11.26, 0.01], ["Ga", 7.62, -5.72, -9.43], ["Ga", 5.64, -9.49, -7.69], ["Ga", 11.31, -3.86, -7.5], ["Ga", 5.65, -11.43, -5.61], ["Ga", 15.09, -5.69, -1.88], ["Ga", 9.38, -13.21, 0.03], ["Ga", 5.64, -7.59, -5.71], ["Ga", 7.56, -9.48, -1.88], ["Ga", 13.22, -9.5, 3.79], ["Ga", 5.65, -5.68, -3.79], ["Ga", 9.49, -3.89, -1.94], ["Ga", 16.98, -3.78, 5.67], ["Ga", 1.91, -3.81, -5.67], ["Ga", 5.59, -3.8, -1.82], ["Ga", 7.45, -1.83, -1.95], ["Ga", 9.5, 0.07, -1.93], ["Ga", 3.77, -7.57, 0.01], ["Ga", 9.5, -1.91, 0.15], ["Ga", 9.35, -7.63, 5.66], ["Ga", 11.32, -5.68, 5.69], ["Ga", 13.27, -3.73, 5.68], ["Ga", 11.28, 3.8, 0.02], ["Rh", 16.94, -3.79, -9.47], ["Rh", 16.97, -5.7, -7.56], ["Rh", 16.97, -7.57, -5.64], ["Rh", 15.09, -11.35, -3.8], ["Rh", 16.98, -9.47, -3.77], ["Rh", 18.86, -7.6, -3.75], ["Rh", 16.94, -11.38, -1.91], ["Rh", 11.31, -5.74, -9.45], ["Rh", 13.13, -3.77, -9.42], ["Rh", 15.05, -1.92, -9.44], ["Rh", 9.41, -9.48, -7.55], ["Rh", 11.31, -7.58, -7.56], ["Rh", 13.2, -5.7, -7.55], ["Rh", 15.08, -3.79, -7.54], ["Rh", 9.42, -11.38, -5.65], ["Rh", 11.31, -9.47, -5.68], ["Rh", 13.2, -7.58, -5.66], ["Rh", 15.1, -5.7, -5.67], ["Rh", 17.0, -3.8, -5.71], ["Rh", 9.45, -13.26, -3.74], ["Rh", 11.32, -11.36, -3.78], ["Rh", 13.19, -9.48, -3.78], ["Rh", 15.08, -7.58, -3.79], ["Rh", 16.97, -5.68, -3.78], ["Rh", 9.43, -15.15, -1.87], ["Rh", 11.33, -13.3, -1.85], ["Rh", 13.2, -11.36, -1.9], ["Rh", 15.09, -9.44, -1.91], ["Rh", 16.96, -7.58, -1.89], ["Rh", 17.0, -9.45, 0.01], ["Rh", 18.87, -7.56, 0.01], ["Rh", 5.64, -7.56, -9.47], ["Rh", 9.51, -3.74, -9.45], ["Rh", 7.54, -7.62, -7.54], ["Rh", 9.45, -5.7, -7.54], ["Rh", 13.18, -1.91, -7.54], ["Rh", 15.07, -0.01, -7.55], ["Rh", 7.5, -9.53, -5.7], ["Rh", 9.41, -7.61, -5.66], ["Rh", 11.31, -5.73, -5.64], ["Rh", 13.21, -3.81, -5.66], ["Rh", 15.1, -1.89, -5.66], ["Rh", 7.56, -11.37, -3.76], ["Rh", 9.43, -9.48, -3.79], ["Rh", 11.32, -7.59, -3.76], ["Rh", 13.2, -5.68, -3.78], ["Rh", 15.1, -3.79, -3.77], ["Rh", 7.54, -13.25, -1.88], ["Rh", 9.46, -11.36, -1.89], ["Rh", 11.29, -9.47, -1.89], ["Rh", 13.22, -7.59, -1.88], ["Rh", 16.97, -3.78, -1.88], ["Rh", 7.54, -15.18, 0.0], ["Rh", 11.36, -11.37, 0.0], ["Rh", 13.19, -9.47, 0.02], ["Rh", 15.07, -7.6, 0.02], ["Rh", 16.96, -5.69, 0.01], ["Rh", 13.2, -11.38, 1.9], ["Rh", 15.09, -9.47, 1.93], ["Rh", 16.99, -7.58, 1.88], ["Rh", 3.77, -7.58, -7.57], ["Rh", 5.67, -5.68, -7.6], ["Rh", 7.56, -3.8, -7.57], ["Rh", 7.52, -5.69, -5.69], ["Rh", 9.43, -3.79, -5.65], ["Rh", 11.31, -1.89, -5.64], ["Rh", 13.21, -0.02, -5.66], ["Rh", 5.66, -9.49, -3.75], ["Rh", 7.53, -7.59, -3.82], ["Rh", 9.4, -5.71, -3.79], ["Rh", 11.31, -3.79, -3.79], ["Rh", 13.19, -1.91, -3.78], ["Rh", 15.1, -0.01, -3.78], ["Rh", 5.65, -11.36, -1.89], ["Rh", 9.43, -7.59, -1.89], ["Rh", 11.34, -5.71, -1.89], ["Rh", 13.2, -3.81, -1.88], ["Rh", 15.08, -1.91, -1.87], ["Rh", 7.53, -11.37, 0.0], ["Rh", 9.43, -9.49, 0.02], ["Rh", 11.31, -7.58, 0.01], ["Rh", 13.2, -5.7, 0.01], ["Rh", 15.07, -3.78, 0.03], ["Rh", 7.53, -13.28, 1.9], ["Rh", 9.43, -11.37, 1.88], ["Rh", 11.33, -9.48, 1.91], ["Rh", 13.2, -7.59, 1.91], ["Rh", 15.09, -5.69, 1.89], ["Rh", 16.96, -3.79, 1.89], ["Rh", 15.1, -7.57, 3.8], ["Rh", 16.97, -5.7, 3.79], ["Rh", 3.79, -5.7, -5.67], ["Rh", 5.66, -3.78, -5.7], ["Rh", 7.54, -1.9, -5.64], ["Rh", 3.8, -7.59, -3.79], ["Rh", 7.49, -3.79, -3.72], ["Rh", 9.39, -1.91, -3.71], ["Rh", 11.33, -0.01, -3.77], ["Rh", 13.23, 1.9, -3.78], ["Rh", 5.66, -7.6, -1.87], ["Rh", 7.52, -5.74, -1.89], ["Rh", 11.29, -1.9, -1.84], ["Rh", 13.21, -0.01, -1.88], ["Rh", 5.63, -9.48, 0.02], ["Rh", 7.54, -7.59, 0.02], ["Rh", 9.44, -5.7, 0.02], ["Rh", 11.34, -3.81, 0.02], ["Rh", 13.19, -1.9, 0.0], ["Rh", 15.08, -0.02, 0.0], ["Rh", 5.66, -11.36, 1.9], ["Rh", 7.56, -9.48, 1.9], ["Rh", 9.43, -7.59, 1.91], ["Rh", 11.3, -5.69, 1.91], ["Rh", 13.2, -3.81, 1.92], ["Rh", 15.09, -1.89, 1.91], ["Rh", 7.52, -11.38, 3.77], ["Rh", 9.43, -9.46, 3.77], ["Rh", 11.3, -7.57, 3.79], ["Rh", 13.2, -5.66, 3.8], ["Rh", 15.1, -3.78, 3.76], ["Rh", 13.22, -7.57, 5.65], ["Rh", 15.11, -5.7, 5.67], ["Rh", 3.78, -3.79, -3.77], ["Rh", 5.64, -1.88, -3.81], ["Rh", 7.56, 0.01, -3.81], ["Rh", 3.77, -5.68, -1.9], ["Rh", 11.33, 1.91, -1.9], ["Rh", 13.2, 3.79, -1.87], ["Rh", 5.68, -5.7, 0.01], ["Rh", 7.63, -3.71, -0.12], ["Rh", 11.33, 0.0, 0.02], ["Rh", 13.2, 1.89, 0.01], ["Rh", 5.65, -7.59, 1.89], ["Rh", 7.55, -5.67, 1.88], ["Rh", 9.43, -3.79, 1.91], ["Rh", 11.35, -1.9, 1.93], ["Rh", 13.21, 0.02, 1.9], ["Rh", 5.65, -9.49, 3.76], ["Rh", 7.52, -7.56, 3.77], ["Rh", 9.44, -5.7, 3.81], ["Rh", 11.32, -3.79, 3.79], ["Rh", 13.22, -1.89, 3.81], ["Rh", 15.09, 0.0, 3.78], ["Rh", 5.66, -11.36, 5.68], ["Rh", 7.51, -9.49, 5.67], ["Rh", 15.12, -1.85, 5.68], ["Rh", 11.29, -7.6, 7.52], ["Rh", 13.21, -5.69, 7.54], ["Rh", 15.1, -3.78, 7.56], ["Rh", 1.9, -3.82, -1.89], ["Rh", 3.77, -1.89, -1.89], ["Rh", 5.61, 0.01, -1.89], ["Rh", 3.75, -3.81, 0.02], ["Rh", 5.66, -1.9, 0.0], ["Rh", 7.62, -0.06, -0.08], ["Rh", 9.44, 1.88, 0.0], ["Rh", 3.78, -5.68, 1.88], ["Rh", 5.68, -3.79, 1.86], ["Rh", 7.53, -1.9, 1.89], ["Rh", 9.44, 0.02, 1.9], ["Rh", 11.31, 1.9, 1.89], ["Rh", 3.79, -7.56, 3.77], ["Rh", 5.68, -5.69, 3.77], ["Rh", 7.54, -3.8, 3.76], ["Rh", 9.43, -1.89, 3.77], ["Rh", 11.33, -0.02, 3.79], ["Rh", 5.67, -7.58, 5.67], ["Rh", 7.53, -5.66, 5.68], ["Rh", 9.42, -3.78, 5.66], ["Rh", 11.31, -1.89, 5.66], ["Rh", 5.64, -9.47, 7.57], ["Rh", 7.53, -7.58, 7.58], ["Rh", 9.42, -5.7, 7.54], ["Rh", 1.89, -1.9, 0.0], ["Rh", 3.77, -0.01, 0.0], ["Rh", 5.68, 1.89, -0.01], ["Rh", 1.88, -3.81, 1.88], ["Rh", 3.78, -1.9, 1.88], ["Rh", 5.66, -0.01, 1.87], ["Rh", 3.79, -3.8, 3.76], ["Rh", 3.8, -5.69, 5.67], ["Rh", 3.79, -7.57, 7.57], ["Rh", 16.98, -3.79, 9.44]]}, "run_times": ["relaxations with the learned potential PET-MAD, and not DFT, 4 runs (208 atoms): 19 to 39 s each on 4 vCPUs (AMD EPYC, Intel Xeon).", "PBEsol relaxation, in VASP, 4 runs (208 atoms): 1,520 to 2,934 s each on 32 vCPUs (AMD EPYC, Intel Xeon).", "r²SCAN single point with optical matrix elements, in VASP, 6 runs (208 atoms): 2,583 to 6,812 s each on 32 vCPUs (AMD EPYC).", "PBEsol single point with optical matrix elements, in VASP, 6 runs (208 atoms): 1,540 to 4,649 s each on 32 vCPUs (AMD EPYC, Intel Xeon).", "LDA single point with optical matrix elements, in VASP, 6 runs (208 atoms): 1,987 to 5,124 s each on 32 vCPUs (AMD EPYC)."]}